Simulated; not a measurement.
{"formula": "ZnGeP2", "space_group": "I-42d", "property": "the elastic constants, and the bulk, shear and Young's moduli", "method": {"name": "small strains, starting from the crystal as relaxed in RPBE", "program": "our DFT code", "run_in": "RPBE", "as_run": ["Our DFT code strained the relaxed crystal, in RPBE."], "in_general": "The cell is strained slightly along each independent direction, its atoms are relaxed, and the elastic constants are read from the stresses, in the ground state's own method and magnetic order. The moduli are Hill's means for a dense polycrystal at 0 K. They say how a perfect crystal gives at first, and nothing of when it yields or breaks. Our DFT code, VASP or ABINIT gives the forces and stresses, and our own scripts fit the constants to them. Outside our DFT code they also relax the atoms, and they correct VASP's stress for its cutoff."}, "notes": ["Our DFT code strained the relaxed crystal, in RPBE."], "structure": {"cell": {"a": 5.554, "c": 10.935}, "sites": [["Zn", "4a", 0, 0, 0], ["Ge", "4b", 0, 0, 0.5], ["P", "8d", 0.2548, 0.25, 0.125]], "relaxed_in": "RPBE", "starting_structure": "a measured one from the Crystallography Open Database"}, "values": {"bulk_modulus_in_GPa": 68, "shear_modulus_in_GPa": 47, "Young's_modulus_in_GPa": 115}, "notes_on_the_results": {"notes": ["Elastic constants in GPa (atoms relaxed under strains of about 1%, x along a and y in the plane of a and b): C₁₁ = 112, C₁₂ = 44.9, C₁₃ = 46.7, C₃₃ = 112, C₄₄ = 60.2, C₆₆ = 58.8.", "A polycrystal, by Hill's mean: bulk modulus 68.1 GPa, shear modulus 47.1 GPa, Young's modulus 115 GPa, Poisson's ratio 0.22."]}, "run_times": {"this_calculation": ["Our DFT code, RPBE relaxation in a fixed cell for the elastic constants, 4 runs (8 atoms, 147 k-points, 5 steps): 23 to 33 s each on 4 vCPUs (AMD EPYC), summing to 1.9 min."]}}